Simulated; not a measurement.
{"material": "amorphous SiO₂/largely crystalline HfO₂ with an oxide layer of Th", "family": "dipole layers between amorphous silica and largely crystalline hafnia", "design": {"dopant": "Th", "codopant": null, "share": 50}, "added_cations_1e14_per_cm2": {"Th": 7.26}, "method": "Learned potentials made this structure. NEP89 quenched the two films, and PET-MAD relaxed them, and then, with every mass set to 25 u, melted the middle of the stack at 5000 K, held it at 3200 K for 4.5 ps, cooled it to 1400 K in 9 ps and then to 100 K, and relaxed it. r²SCAN at 500 eV (PAW, Γ point, dipole correction) then relaxed it for up to 12 steps, towards 0.12 eV/Å. Atoms tagged 0 stayed where the potentials put them, and those tagged 2 moved as one body. The undoped stacks' and crystalline oxides' values were calculated beforehand in the DFT code, with the same PAW files. A threshold shift is the vacuum step of a blank, which is the same stack with a layer of HfO₂, less this stack's.", "check_against_measurements": "This method missed its check: for six elements, differences between mean shifts were 0.32 V off, where 0.25 was allowed and predicting no change gives 0.44. That supports a large change's direction, and not its size. The other quantities are unchecked. No measured shift was compared for Th.", "limits": "There is no silicon channel, gate metal or fixed charge, and the layer was put at the interface by hand. The potentials have no explicit long-range electrostatics. PET-MAD's energies favour large dipoles more than r²SCAN's do, so it probably exaggerates differences between layers. The slab's free faces can set its gap. The melt's height is fixed by an assumed volume for each oxide, which the added thickness mostly repeats.", "note": "This is one small glass. Its step scatters from glass to glass by 0.6 to 1.2 V, depending on the layer, so only the mean of many is a prediction. A state's shares are as the DFT code divides it among the atoms, and another division would give other shares.", "zero_of_the_shifts": "The blank only adds HfO₂ to HfO₂, which should shift nothing, yet its vacuum step lies 0.26 ± 0.05 V from that of the stack with no layer, for an unknown cause. So the zero of these shifts is unsure by about that much, and those from the blank were mostly more negative than the measured ones.", "threshold_shift_of_all_cells_V": {"mean": -0.469, "standard_error": 0.066, "cells": 127, "mean_from_the_stack_with_no_layer": -0.197}, "r2SCAN": {"vacuum_step_hafnia_less_silica_eV": -1.53, "slab_gap_eV": 3.584, "highest_filled_state_shares": {"Si": 0.01, "O": 0.94, "Hf": 0.01, "Th": 0.04}, "lowest_empty_state_shares": {"Si": 0.0, "O": 0.41, "Hf": 0.58, "Th": 0.01}, "threshold_shift_V": -0.562, "largest_force_left_eV_per_angstrom": 0.068, "dopants": {"Th": {"effective_coordination_number": 5.87, "oxygen_bond_angstrom": 2.346, "share_of_its_oxygens_on_Si": 0.36, "share_of_its_oxygens_on_Hf": 0.59}}, "Si_O_Si_bridges": 42, "oxygens_on_one_Si": 12, "O_O_bonds": 0}, "structure_from_the_learned_potentials": {"cell_angstrom": [10.5, 10.5, 30.0], "elements": "Si O Si Si Si O O O O Si O O Si O O O O O Si O O Si O O Si Si O Si O Si O O O O Si O O Si O Si O O O Si Si O Si Si Si O Si O O O Si O O O O O O O O Si O O O O O Si O O O Hf Hf Hf Hf Hf Hf O Hf O Hf O O O O O Hf Hf O O O O Hf O O O Hf O O O O O Hf O O O O Hf Hf Hf Hf O O O O O O O O Hf O Hf O O O Hf O O O O Hf O O O O Hf O Hf O O Hf O O O Th O O Th O O O O O Th O O O O O Th Th O Th Th Th O", "tags": "111101100011101111100011001001100010010001111001001111000110010000110111121221211111212122211222211112121211212212112211112112211122112222221222111111111111111111111111", "positions_angstrom": [[7.282, 10.098, 13.996], [0.043, 10.159, 11.813], [3.351, 8.777, 11.574], [2.141, 7.012, 9.596], [8.864, 7.868, 6.566], [7.036, 0.244, 17.473], [1.2, 5.738, 9.966], [5.533, 2.681, 6.903], [7.373, 4.471, 6.263], [2.384, 2.802, 9.119], [1.177, 4.271, 12.173], [4.203, 0.049, 17.534], [9.309, 4.503, 15.011], [10.433, 10.126, 8.794], [5.418, 1.639, 10.921], [8.748, 0.751, 10.144], [8.76, 8.526, 10.538], [2.139, 7.993, 10.86], [7.787, 7.599, 9.585], [9.747, 3.645, 5.614], [7.304, 3.575, 8.707], [9.928, 2.061, 5.994], [5.713, 10.245, 14.139], [10.49, 8.255, 13.593], [4.35, 5.27, 9.023], [6.373, 3.944, 7.414], [4.064, 9.869, 10.6], [0.784, 9.171, 7.782], [3.167, 4.187, 8.904], [5.628, 6.828, 11.113], [9.465, 4.213, 10.516], [6.188, 0.344, 5.884], [8.029, 0.079, 7.73], [1.421, 7.861, 8.468], [8.164, 2.16, 13.877], [2.064, 2.247, 7.655], [4.922, 0.519, 8.237], [5.204, 2.225, 12.49], [10.311, 8.581, 6.645], [8.949, 4.845, 6.396], [3.718, 6.763, 9.103], [6.946, 5.488, 19.529], [6.823, 6.636, 12.144], [8.515, 4.602, 9.268], [4.49, 0.762, 9.874], [1.906, 10.106, 7.099], [2.13, 1.106, 6.522], [9.018, 10.022, 11.223], [5.07, 1.144, 6.737], [5.334, 5.141, 7.755], [0.826, 9.525, 13.139], [5.118, 1.984, 15.861], [3.142, 1.648, 9.902], [7.958, 6.008, 9.796], [7.746, 10.481, 6.124], [3.649, 1.097, 5.939], [9.071, 6.394, 5.891], [5.175, 5.373, 10.443], [9.404, 5.052, 13.516], [9.815, 1.931, 7.623], [0.899, 1.515, 5.524], [7.954, 9.934, 12.488], [9.45, 4.824, 7.953], [9.256, 0.728, 8.562], [8.181, 7.773, 8.051], [7.981, 8.925, 5.684], [5.003, 3.744, 13.041], [6.78, 2.003, 13.06], [8.751, 1.072, 5.407], [0.576, 4.413, 10.694], [6.228, 7.845, 9.941], [1.045, 3.064, 9.921], [1.902, 6.601, 21.004], [7.127, 9.053, 24.164], [3.212, 3.18, 20.481], [8.877, 6.469, 23.065], [5.375, 1.217, 23.062], [2.481, 0.385, 18.731], [5.375, 6.466, 23.066], [5.067, 3.972, 20.569], [5.498, 1.586, 17.814], [5.369, 6.989, 20.9], [7.871, 0.189, 19.446], [1.339, 3.853, 20.484], [1.874, 10.348, 24.534], [3.231, 4.322, 18.741], [0.13, 5.06, 22.586], [0.357, 10.474, 19.348], [0.126, 9.056, 24.165], [1.875, 6.467, 23.07], [0.122, 10.31, 22.581], [8.751, 9.072, 20.503], [1.896, 1.454, 20.884], [3.624, 10.305, 22.578], [0.126, 3.803, 24.167], [7.127, 2.33, 22.775], [1.873, 2.654, 24.59], [8.888, 1.354, 20.963], [5.096, 5.219, 18.756], [4.328, 8.532, 15.808], [6.452, 9.032, 19.273], [8.877, 7.904, 24.592], [6.833, 5.988, 14.777], [5.375, 10.346, 24.535], [7.377, 7.43, 20.11], [0.127, 7.586, 22.774], [0.215, 7.505, 19.309], [9.569, 2.254, 13.14], [8.874, 10.346, 24.539], [3.496, 7.676, 20.498], [8.877, 1.218, 23.064], [3.626, 9.053, 24.163], [0.238, 9.005, 20.59], [1.876, 7.907, 24.593], [5.477, 6.446, 17.163], [8.023, 3.401, 15.0], [7.128, 10.303, 22.579], [3.625, 7.579, 22.777], [6.463, 1.537, 19.773], [3.893, 1.792, 19.223], [0.154, 5.168, 18.256], [3.433, 7.036, 16.656], [0.125, 2.338, 22.772], [10.075, 7.059, 17.376], [9.249, 5.826, 15.946], [7.127, 7.58, 22.776], [8.873, 5.096, 24.536], [0.165, 5.502, 20.24], [8.966, 6.407, 21.011], [1.465, 6.801, 16.617], [5.376, 2.654, 24.589], [3.622, 5.053, 22.583], [0.074, 2.137, 19.964], [3.612, 6.974, 18.692], [7.123, 5.054, 22.581], [3.625, 2.33, 22.775], [5.374, 5.095, 24.539], [3.624, 3.802, 24.166], [8.877, 2.654, 24.592], [1.873, 1.219, 23.061], [9.641, 8.994, 16.848], [5.376, 7.905, 24.589], [7.126, 3.802, 24.164], [1.876, 5.097, 24.546], [7.651, 8.746, 14.844], [2.51, 9.368, 12.872], [6.569, 8.503, 16.912], [0.951, 0.251, 14.25], [8.204, 0.759, 14.768], [1.299, 2.51, 13.46], [2.362, 2.41, 15.398], [5.831, 3.667, 17.747], [9.416, 3.831, 20.141], [3.533, 5.192, 15.85], [3.843, 1.495, 13.086], [1.753, 4.086, 16.988], [4.456, 7.647, 11.912], [0.082, 3.555, 15.402], [8.101, 7.338, 18.185], [1.249, 2.116, 18.21], [2.502, 9.31, 20.096], [8.472, 7.02, 13.485], [10.224, 0.502, 16.617], [9.128, 1.497, 18.402], [3.716, 0.284, 15.132], [7.31, 3.542, 20.557], [5.611, 4.33, 15.169], [1.774, 10.292, 16.922]]}, "structure_after_r2SCAN": {"cell_angstrom": [10.5, 10.5, 30.0], "elements": "Si O Si Si Si O O O O Si O O Si O O O O O Si O O Si O O Si Si O Si O Si O O O O Si O O Si O Si O O O Si Si O Si Si Si O Si O O O Si O O O O O O O O Si O O O O O Si O O O Hf Hf Hf Hf Hf Hf O Hf O Hf O O O O O Hf Hf O O O O Hf O O O Hf O O O O O Hf O O O O Hf Hf Hf Hf O O O O O O O O Hf O Hf O O O Hf O O O O Hf O O O O Hf O Hf O O Hf O O O Th O O Th O O O O O Th O O O O O Th Th O Th Th Th O", "tags": "111101100011101111100011001001100010010001111001001111000110010000110111121221211111212122211222211112121211212212112211112112211122112222221222111111111111111111111111", "positions_angstrom": [[7.702, 10.009, 14.08], [0.181, 10.059, 11.662], [3.413, 8.765, 11.482], [2.133, 6.99, 9.583], [8.864, 7.868, 6.566], [7.489, -0.048, 17.24], [1.178, 5.727, 9.958], [5.533, 2.681, 6.903], [7.373, 4.471, 6.263], [2.384, 2.802, 9.119], [1.362, 4.178, 12.096], [4.758, -0.371, 17.324], [9.675, 4.436, 14.573], [10.433, 10.126, 8.794], [5.599, 1.596, 10.77], [8.768, 0.721, 10.15], [8.795, 8.478, 10.502], [2.168, 7.978, 10.842], [7.79, 7.567, 9.573], [9.747, 3.645, 5.614], [7.304, 3.575, 8.707], [9.928, 2.061, 5.994], [6.155, 10.024, 14.441], [10.738, 8.031, 13.354], [4.35, 5.27, 9.023], [6.373, 3.944, 7.414], [4.097, 9.86, 10.512], [0.784, 9.171, 7.782], [3.167, 4.187, 8.904], [5.652, 6.82, 11.067], [9.487, 4.169, 10.494], [6.188, 0.344, 5.884], [8.029, 0.079, 7.73], [1.421, 7.861, 8.468], [8.474, 2.065, 13.634], [2.064, 2.247, 7.655], [4.922, 0.519, 8.237], [5.501, 2.107, 12.366], [10.311, 8.581, 6.645], [8.949, 4.845, 6.396], [3.718, 6.763, 9.103], [7.477, 5.205, 19.142], [6.871, 6.664, 12.053], [8.528, 4.578, 9.267], [4.538, 0.769, 9.841], [1.906, 10.106, 7.099], [2.13, 1.106, 6.522], [9.125, 9.961, 11.161], [5.07, 1.144, 6.737], [5.334, 5.141, 7.755], [0.931, 9.396, 12.994], [5.305, 1.873, 15.75], [3.203, 1.699, 9.947], [7.978, 5.985, 9.784], [7.746, 10.481, 6.124], [3.649, 1.097, 5.939], [9.071, 6.394, 5.891], [5.178, 5.361, 10.432], [9.563, 5.019, 13.098], [9.815, 1.931, 7.623], [0.899, 1.515, 5.524], [8.168, 9.812, 12.509], [9.45, 4.824, 7.953], [9.256, 0.728, 8.562], [8.181, 7.773, 8.051], [7.981, 8.925, 5.684], [5.342, 3.617, 12.908], [7.055, 1.789, 12.918], [8.751, 1.072, 5.407], [0.597, 4.381, 10.698], [6.224, 7.826, 9.87], [1.025, 3.023, 9.89], [2.406, 6.299, 20.618], [7.608, 8.696, 23.776], [3.668, 2.913, 20.136], [9.358, 6.112, 22.678], [5.856, 0.86, 22.675], [2.914, 0.092, 18.46], [5.856, 6.109, 22.679], [5.522, 3.671, 20.297], [5.93, 1.321, 17.563], [5.783, 6.532, 20.471], [8.222, -0.149, 19.207], [1.811, 3.565, 20.109], [2.355, 9.991, 24.146], [3.685, 4.138, 18.412], [0.611, 4.703, 22.198], [0.776, 10.197, 18.976], [0.607, 8.699, 23.777], [2.356, 6.11, 22.682], [0.603, 9.952, 22.193], [9.194, 8.752, 20.131], [2.377, 1.142, 20.514], [4.105, 9.948, 22.191], [0.607, 3.446, 23.779], [7.608, 1.973, 22.387], [2.354, 2.297, 24.203], [9.341, 0.977, 20.64], [5.518, 5.025, 18.593], [4.493, 8.192, 15.487], [6.755, 8.712, 19.062], [9.358, 7.548, 24.204], [7.065, 6.017, 14.616], [5.856, 9.989, 24.148], [7.842, 7.122, 19.732], [0.608, 7.229, 22.387], [0.652, 7.185, 18.971], [9.808, 2.13, 12.787], [9.355, 9.989, 24.152], [3.957, 7.453, 20.175], [9.358, 0.861, 22.677], [4.107, 8.696, 23.776], [0.679, 8.704, 20.212], [2.356, 7.55, 24.206], [5.742, 5.986, 16.825], [8.372, 3.356, 14.682], [7.609, 9.946, 22.192], [4.106, 7.222, 22.39], [6.756, 1.101, 19.631], [4.253, 1.582, 18.784], [0.427, 4.821, 17.923], [3.722, 6.662, 16.346], [0.606, 1.98, 22.384], [10.408, 6.798, 17.059], [9.577, 5.715, 15.542], [7.608, 7.223, 22.388], [9.354, 4.738, 24.149], [0.611, 5.198, 19.881], [9.441, 6.132, 20.646], [1.789, 6.384, 16.345], [5.857, 2.297, 24.201], [4.103, 4.696, 22.196], [0.494, 1.857, 19.691], [4.06, 6.846, 18.354], [7.604, 4.697, 22.193], [4.106, 1.974, 22.388], [5.855, 4.738, 24.151], [4.105, 3.445, 23.779], [9.358, 2.297, 24.205], [2.354, 0.862, 22.673], [10.343, 8.735, 16.644], [5.857, 7.548, 24.202], [7.607, 3.444, 23.777], [2.356, 4.74, 24.158], [8.206, 8.692, 14.892], [2.621, 9.417, 12.772], [6.655, 8.326, 16.65], [0.916, 0.089, 14.118], [8.588, 0.771, 14.668], [1.549, 2.254, 13.139], [2.504, 2.049, 15.128], [6.4, 3.333, 17.734], [9.874, 3.527, 20.0], [3.8, 4.833, 15.471], [4.232, 1.262, 12.965], [2.093, 3.778, 16.661], [4.494, 7.645, 11.874], [0.468, 3.522, 14.92], [8.421, 7.194, 17.78], [1.594, 1.839, 17.9], [2.869, 9.033, 19.807], [8.619, 6.982, 13.306], [10.622, 0.287, 16.446], [9.441, 1.325, 18.218], [3.985, 0.076, 14.993], [7.73, 3.186, 20.054], [5.985, 4.223, 15.036], [2.288, 10.109, 16.629]]}, "run_times": ["melt and quench of 2 cells with the learned potential PET-MAD, 64 runs (168 atoms): 2,776 to 5,001 s each on 4 vCPUs (AMD EPYC, Intel Xeon).", "r²SCAN relaxation, 127 runs (168 atoms): 162 to 802 s each on 16 vCPUs (AMD EPYC, Intel Xeon).", "HSE06 single point, 4 runs (168 atoms): 509 to 933 s each on 16 vCPUs (AMD EPYC, Intel Xeon)."]}